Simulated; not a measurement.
{"formula": "YUO4", "space_group": "R-3m", "property": "effective masses", "method": {"name": "r²SCAN+U without spin–orbit coupling or phonons, as the bare bands' conductivity masses, averaged over each edge's carriers at 300 K", "program": "The DFT code and BoltzTraP2 26.3.1"}, "notes": ["A carrier's mass is the harmonic mean over directions.", "The distance to the next band is the least at one k-point, among the states within 0.1 eV of the edge.", "The masses are averaged over magnetic domains.", "The moments are held in their order, which a real crystal may have lost at 300 K. Another order, even of nearly the same energy, can halve or double a heavy mass.", "Values are capped at 50 mₑ. A heavier mass is only rough, and the interpolation's noise can make it far too light.", "These masses can depend strongly on the U, and with the same U two codes differed by a quarter in one of our tests. Real carriers in such a crystal may hop as small polarons, which are left out.", "In reality an actinide's 5f bands are much changed by spin–orbit coupling and by correlation, which are left out, so the figures for any edge that is made of them are only a rough guide.", "The remaining notes are on the crystal's structure and ground state.", "The ground state's moments on uranium are the spins alone, without the orbital moments that spin–orbit coupling brings. The real moments on uranium, and their order, may be quite different, or they may vanish.", "An order of f orbitals can distort a crystal far more here than it really does.", "In our tests on UO₂, CeO₂ and CeF₃, the gap in r²SCAN+U was about 1 to 3 eV too narrow (against the measured gaps in Chen and Kaltsoyannis, J. Phys. Chem. C 126, 11426, 2022; Lukens et al., Chemical Science, 2023; and Itoh et al., Journal of Luminescence, 2009).", "With spin–orbit coupling a gap in r²SCAN+U is usually too narrow, so it needn't be nearer the real one than the gap without.", "r²SCAN+U can choose the wrong magnetic order, or give one to a crystal that really has none."], "caution": "Some of these results are doubtful; see the notes after them.", "structure": {"cell": {"a": 3.866, "c": 17.867}, "sites": [["Y", "3a", 0, 0, 0], ["U", "3b", 0, 0, 0.5], ["O", "6c", 0, 0, 0.1312], ["O", "6c", 0, 0, 0.3808]], "relaxed_in": "r²SCAN+U (U = 1 eV on uranium)", "starting_structure": "a calculated one from the Alexandria database"}, "values": {"electron_mass_mₑ": 12, "electron_masses_by_direction_mₑ": {"in the ab plane": 8.5, "along c": "over 50"}, "electron_density_of_states_mass_mₑ": 14, "effective_density_of_conduction_states_at_300_K_per_cm3": 1.3e+21, "distance_to_the_next_conduction_band_of_its_spin_eV": 0.01, "hole_mass_mₑ": 5.9, "hole_masses_by_direction_mₑ": {"in the ab plane": 4.0, "along c": "over 50"}, "hole_density_of_states_mass_mₑ": 8.2, "effective_density_of_valence_states_at_300_K_per_cm3": 5.9e+20, "distance_to_the_next_valence_band_of_its_spin_eV": 1.82}, "ground_state": {"method": "r²SCAN+U", "program": "dft", "energy_above_hull_meV_per_atom": 0, "magnetic_order": "antiferromagnetic"}, "notes_on_the_results": {"notes": ["Electrons: 8.54 mₑ in the ab plane and 51 along c, with a harmonic mean of 11.8. Their density-of-states mass, with all bands and valleys, is 14.2 mₑ. At the edge's own wavevector, the next band of its spin lies 0.03 eV higher. Among the states within 0.1 eV of the edge, that vertical distance falls to about 0.01 eV.", "Holes: 3.97 mₑ in the ab plane and 280 along c, with a harmonic mean of 5.91. Their density-of-states mass, with all bands and valleys, is 8.21 mₑ. At the edge's own wavevector, the next band of its spin lies 2.07 eV lower. Among the states within 0.1 eV of the edge, that vertical distance falls to about 1.82 eV.", "The gap of these bands, 1.41 eV, is well under HSE06's, 2.71, so their edges may be other states than the real ones, or have other shapes.", "The magnetic cell is twice as large as the crystal's primitive cell. That folds the bands, so the next band can be the same one, brought from another wavevector.", "The remaining notes are on the crystal's structure and ground state.", "An order of the f orbitals strains the crystal by up to 1.8% and shifts atoms by up to 0.01 Å, which is averaged out in the structure that is given."], "on_the_method": {"known_error": "We have no test on magnets or on bands as narrow as its electrons' and holes', whose masses depend strongly on the functional and the U, and whose real carriers often hop as small polarons."}}, "run_times": {"this_property": ["r²SCAN+U single point with band energies, 4 runs (12 atoms, 270 k-points, spin-polarised): from 60 s (bands at 306 k-points) to 85 s (bands at 320 k-points) on 16 vCPUs (Intel Xeon), summing to 4.7 min.", "BoltzTraP2, band interpolation and Boltzmann transport (12 atoms, 10 bands, 462 irreducible k-points): 8 s on 4 vCPUs (AMD EPYC).", "Together these used 76 vCPU-minutes."]}}